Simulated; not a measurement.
{"formula": "Ba2Ni2Cu", "space_group": "Immm", "property": "electric field gradients and quadrupole couplings", "method": {"name": "r²SCAN", "program": "our DFT code", "known_error": "In our tests on 74 crystals, 83 quadrupole couplings of various elements lay typically 10% from the measured ones, and within 25% four times in five, though small ones can be far off."}, "notes": ["The gradients are for atoms at rest. Vzz is the tensor's principal value of largest size. A coupling is the size of eQVzz/h, for the isotope's tabulated quadrupole moment Q (Stone, IAEA, INDC(NDS)-0833, 2021).", "The gradient at Ni is less sure than the known error says. In our repeats of gradients over 0.3 × 10²¹ V/m² that passed our other checks, our DFT code's and VASP's sizes differed by over a quarter at 17 of 48 sites of Ni and 12 of 44 of Ir, against 4% of all others."], "caution": "Some of these results are doubtful; see the notes after them.", "values": {"sites": {"Ba": {"Vzz_1e21_V_per_m2": 5.6, "asymmetry": 0.59, "isotope": "137Ba", "quadrupole_coupling_size_MHz": 32.0, "highest_NQR_line_MHz": 16.9}, "Ni": {"Vzz_1e21_V_per_m2": -3.58, "asymmetry": 0.99, "isotope": "61Ni", "quadrupole_coupling_size_MHz": 14.0, "highest_NQR_line_MHz": 8.07}, "Cu": {"Vzz_1e21_V_per_m2": -5.46, "asymmetry": 0.95, "Vzz_axis": "along a", "isotope": "63Cu", "quadrupole_coupling_size_MHz": 29.1, "highest_NQR_line_MHz": 16.6}}}, "structure": {"cell": {"a": 4.381, "b": 5.651, "c": 9.513}, "sites": [["Ba", "4i", 0, 0, 0.3135], ["Ni", "4g", 0, 0.2053, 0], ["Cu", "2b", 0, 0.5, 0.5]], "relaxed_in": "r²SCAN", "starting_structure": "a guess, made by putting other elements into a known structure and scaling its cell"}, "ground_state": {"method": "r²SCAN", "program": "our DFT code", "energy_above_hull_meV_per_atom": 114, "magnetic_order": "none"}, "notes_on_the_results": {"notes": ["By Löwdin's projections, Cu's d orbitals hold 9.76 electrons, and dxy + dx²−y² − (dxz + dyz)/2 − dz² is +0.03, with z along the axis of Vzz. These counts move charge from anions to cations, so they compare only between sites with like neighbours, and to about 0.03 electron. A positive imbalance makes Vzz more positive, but uneven p orbitals, which aren't counted, often outweigh it.", "At Ba and Ni, a coarser mesh of k-points may change the gradient by up to a quarter, or by 0.04 × 10²¹ V/m² where it is small.", "Where the asymmetry is near 1, Vzz's sign and axis say little.", "The remaining notes are on the crystal's structure and ground state.", "Another structure of this formula, one from Alexandria in space group R-3m, lies 110 meV per atom below the crystal."]}, "run_times": {"this_property": ["Our DFT code, r²SCAN single point with electric field gradients (5 atoms, 3,645 k-points): 29 s on 16 vCPUs (Intel Xeon).", "Our DFT code, r²SCAN single point with electric field gradients (5 atoms, 1,944 k-points): 68 s on 4 vCPUs (Intel Xeon).", "Our DFT code, r²SCAN single point (5 atoms, 784 k-points): 47 s on 4 vCPUs (Intel Xeon).", "Together these used 15 vCPU-minutes."]}}